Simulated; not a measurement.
{"formula": "Cu2Au4Zn5", "space_group": "P2/m", "property": "Bader charges", "method": {"name": "r²SCAN, with Bader's analysis of the density", "program": "our DFT code", "known_error": "In our tests on over 100 crystals, our DFT code's and VASP's mean charges of an element differed by 0.01 e in the median, and by about 0.3 e at most, in perchlorates, where our DFT code's match a calculation with all the electrons."}, "notes": ["Sites are numbered by element in the order of the structure's list, and are given only where an element's atoms differ by 0.05 e or more.", "A Bader charge is not an oxidation state: in a salt it's usually smaller, and in an alloy it also counts how the atoms share the space.", "Our own script averages the atoms' charges, and gives any maximum of the density on a bond between two like atoms of a non-metal or metalloid to those atoms.", "Electrons between the atoms, as in an electride, count as an atom's unless the density has a maximum there.", "The values leave out spin–orbit coupling."], "values": {"mean_charges_e": {"Cu": 0.17, "Au": -0.66, "Zn": 0.46}, "charges_of_unlike_sites_e": {"Au1": -0.61, "Au2": -0.7}, "mean_basin_volumes_Å3": {"Cu": 11.5, "Au": 20.1, "Zn": 13.0}}, "structure": {"cell": {"a": 7.05, "b": 2.813, "c": 8.483, "beta": 90.26}, "sites": [["Cu", "2m", 0.4235, 0, 0.3709], ["Au", "2n", 0.2465, 0.5, 0.6059], ["Au", "2n", 0.2763, 0.5, 0.1269], ["Zn", "1a", 0, 0, 0], ["Zn", "2m", 0.0705, 0, 0.348], ["Zn", "2m", 0.3703, 0, 0.8652]], "relaxed_in": "r²SCAN", "starting_structure": "a calculated one from the Alexandria database"}, "ground_state": {"method": "r²SCAN", "program": "our DFT code", "energy_above_hull_meV_per_atom": 54, "magnetic_order": "none"}, "run_times": {"this_property": ["Our DFT code, r²SCAN single point with Bader charges (11 atoms, 520 k-points): 20 s on 16 vCPUs (AMD EPYC)."]}}